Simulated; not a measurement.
{"formula": "Cs5Ce2Cl12", "space_group": "C2/m", "property": "Bader charges", "method": {"name": "r²SCAN+U (U = 1 eV on Ce), with Bader's analysis of the density", "program": "our DFT code", "known_error": "In our tests on over 100 crystals, our DFT code's and VASP's mean charges of an element differed by 0.01 e in the median, and by about 0.3 e at most, in perchlorates, where our DFT code's match a calculation with all the electrons."}, "notes": ["A Bader charge is not an oxidation state: in a salt it's usually smaller, and in an alloy it also counts how the atoms share the space.", "Our own script averages the atoms' charges, and gives any maximum of the density on a bond between two like atoms of a non-metal or metalloid to those atoms.", "Electrons between the atoms, as in an electride, count as an atom's unless the density has a maximum there.", "The remaining notes are on the crystal's structure and ground state.", "r²SCAN+U can choose the wrong magnetic order, or give one to a crystal that really has none."], "caution": "The crystal's structure or ground state is in some doubt; see the notes after the results.", "values": {"mean_charges_e": {"Cs": 0.88, "Ce": 2.23, "Cl": -0.74}, "mean_basin_volumes_Å3": {"Cs": 38.4, "Ce": 18.3, "Cl": 32.6}}, "structure": {"cell": {"a": 16.486, "b": 10.033, "c": 8.51, "beta": 101.4}, "sites": [["Cs", "2a", 0, 0, 0], ["Cs", "4i", 0.2509, 0, 0.5154], ["Cs", "4i", 0.3643, 0, 0.9844], ["Ce", "4h", 0, 0.2489, 0.5], ["Cl", "4i", 0.0696, 0, 0.6519], ["Cl", "4i", 0.4699, 0, 0.6652], ["Cl", "8j", 0.1035, 0.204, 0.2872], ["Cl", "8j", 0.1472, 0.2983, 0.7069]], "relaxed_in": "r²SCAN+U (U = 1 eV on Ce)", "starting_structure": "a calculated one from the Alexandria database"}, "ground_state": {"method": "r²SCAN+U", "program": "our DFT code", "energy_above_hull_meV_per_atom": 71, "magnetic_order": "ferromagnetic", "kind_of_order_is_decided_in_this_method": false}, "notes_on_the_results": {"notes": ["The basins leave out 10% of the cell, where the density is under 0.001 electrons per bohr³.", "The remaining notes are on the crystal's structure and ground state.", "The magnetic order is undecided, since the lowest states are too close to rank with confidence.", "The crystal comes out as a metal with its U, which suits insulators: a U favours moments, and an order of charges or orbitals that would open a gap can be missed."]}, "run_times": {"this_property": ["Our DFT code, r²SCAN+U single point with Bader charges (19 atoms, 144 k-points, spin-polarised): 1.7 min on 16 vCPUs (Intel Xeon)."]}}